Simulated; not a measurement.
{"formula": "Y4Bi2AsTe", "space_group": "P2/m", "property": "relaxed structure and formation energy", "method": {"name": "r²SCAN+rVV10", "program": "our DFT code"}, "notes": ["A learned potential took the relaxation's first steps, and DFT finished it. No distortion of lower symmetry was looked for, except any that an order of spins or orbitals brings, so the crystal may be unstable against one.", "The values with spin–orbit coupling rest on a further run, with no atom moved. All the others leave it out. In our tests on six compounds, our DFT code and VASP differed by 0.01 eV per atom on average in the coupling's effect on the formation energy.", "The hull is built from a list of measured and predicted phases of these elements, in the same method. Most of those were relaxed by a learned potential and then loosely by DFT, which in a few left the potential's cell as it was.", "In our tests the cohesive energies of 22 transition metals missed by 0.4 eV per atom on average, and a compound carries its elements' errors in proportion.", "Without spin–orbit coupling, which lowers free atoms of Tl, Pb, Bi and Po, the cohesive energy is too high.", "The states at the Fermi level are averaged over about 0.1 eV.", "A label such as Y1 counts that element's sites, in the structure's order.", "The formation energy is relative to hcp Y (ferromagnetic in r²SCAN+rVV10, unlike the real metal; the moments lower that metal by about 40 meV per Y atom), rhombohedral Bi, grey As and trigonal Te.", "Our list of phases has no other structure of this formula, so none was compared."], "structure": {"cell": {"a": 7.526, "b": 4.326, "c": 7.509, "beta": 109.39}, "sites": [["Y", "2m", 0.2332, 0, 0.7352], ["Y", "2n", 0.2381, 0.5, 0.2569], ["Bi", "1a", 0, 0, 0], ["Bi", "1e", 0.5, 0.5, 0], ["As", "1f", 0, 0.5, 0.5], ["Te", "1g", 0.5, 0, 0.5]], "relaxed_in": "r²SCAN+rVV10", "before_relaxation": {"source": "a calculated one from the Alexandria database", "space_group": "P2/m", "cell": {"a": 7.562, "b": 4.348, "c": 7.563, "beta": 109.23}, "sites": [["Y", "2m", 0.2321, 0, 0.7332], ["Y", "2n", 0.239, 0.5, 0.2584], ["Bi", "1a", 0, 0, 0], ["Bi", "1e", 0.5, 0.5, 0], ["As", "1f", 0, 0.5, 0.5], ["Te", "1g", 0.5, 0, 0.5]]}}, "values": {"formation_energy_eV_per_atom": -1.419, "energy_above_hull_meV_per_atom": 45, "cohesive_energy_eV_per_atom": 4.92, "band_gap_eV": 0.0, "states_at_fermi_level_per_eV_per_atom": 0.26, "unenhanced_sommerfeld_coefficient_mJ_per_K2_per_mol_of_atoms": 0.61, "density_g_per_cm3": 7.03, "volume_Å3_per_atom": 28.82, "magnetic_order": "none", "formation_energy_with_spin_orbit_eV_per_atom": -1.408, "band_gap_with_spin_orbit_eV": 0.0, "states_at_fermi_level_with_spin_orbit_per_eV_per_atom": 0.27, "dimensions_of_bonding": 3, "is_polar": false, "nearest_neighbours_Å": {"Y–As": 2.95, "Y–Bi": 3.05, "Y–Te": 3.08}, "neighbours": {"Y1": "2 As at 2.97 Å, 3 Bi (1 at 3.06 and 2 at 3.16 Å) and 1 Te at 3.08 Å", "Y2": "1 As at 2.95 Å, 3 Bi (2 at 3.05 and 1 at 3.18 Å) and 2 Te at 3.08 Å", "Bi1": "6 Y (4 at 3.05 and 2 at 3.06 Å) [octahedron, angles 86 to 94°]", "Bi2": "6 Y (4 at 3.16 and 2 at 3.18 Å) [octahedron, angles 86 to 94°]", "As": "6 Y (2 at 2.95 and 4 at 2.97 Å) [AsY₆ octahedron, angles 86 to 94°]", "Te": "6 Y at 3.08 Å [TeY₆ octahedron, angles 86 to 94°]"}, "lowest_mixture_of_other_formulas": [{"formula": "YBi", "space_group": "Fm-3m", "share_of_atoms": 0.5, "formation_energy_eV_per_atom": -1.141, "structure_is_from": "the Materials Project"}, {"formula": "Y2AsTe", "space_group": "P6_3/mmc", "share_of_atoms": 0.5, "formation_energy_eV_per_atom": -1.787, "structure_is_by_analogy": true}], "energy_above_that_mixture_meV_per_atom": 45}, "notes_on_the_results": {"notes": ["Through its 2 As and 1 Te, Y1 shares edges with 3 Y, and corners with 9 Y (Y–As/Te–Y 90 to 180°). Through its 1 As and 2 Te, Y2 shares edges with 3 Y, and corners with 9 Y (Y–As/Te–Y 89 to 180°). That count leaves out Bi.", "No lower state came from starting with parallel spins."], "on_the_method": {"known_error": "On compounds with a large volume per atom in our tests, it missed measured formation enthalpies by 0.06 eV per atom and volumes by 1.7% on average. Its competing phases and elements may have used any of our builds. Put on one zero, their energies agreed within 0.13 meV per atom in nine of ten, but about one magnetic run in fifty ended in another state."}}, "run_times": {"relaxation_and_ground_state": ["The learned potential PET-MAD, first guess at the structure, which DFT may not use (8 atoms): 10 s on 4 vCPUs (AMD EPYC).", "Our DFT code, r²SCAN+rVV10 single point, 2 runs (8 atoms): 14 s (48 k-points, spin-polarised) and 14 s (128 k-points, light settings) on 4 vCPUs (AMD EPYC).", "Our DFT code, r²SCAN+rVV10 single point, 3 runs (8 atoms): from 7 s (128 k-points, spin-polarised, light settings) to 11 s (384 k-points) on 16 vCPUs (AMD EPYC), summing to 27 s.", "Our DFT code, r²SCAN+rVV10 relaxation (8 atoms, 168 k-points, 5 steps): 12 s on 16 vCPUs (AMD EPYC).", "Our DFT code, r²SCAN+rVV10 single point with band energies (8 atoms, 224 k-points, bands at 297 k-points): 15 s on 16 vCPUs (AMD EPYC).", "Our DFT code, r²SCAN+rVV10 single point with density of states (8 atoms, 80 k-points, 640-point k-mesh for the density of states): 10 s on 16 vCPUs (AMD EPYC).", "Our DFT code, r²SCAN+rVV10+SOC single point with density of states (8 atoms, 80 k-points, 640-point k-mesh for the density of states): 34 s on 16 vCPUs (AMD EPYC).", "Together these used 29 vCPU-minutes."]}}